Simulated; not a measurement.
{"formula": "SrNbO3", "space_group": "Pnma", "property": "phonon spectrum", "method": {"name": "harmonic phonons by finite displacements in r²SCAN", "program": "The DFT code for the forces and phonopy 4.13 for the interpolation, with our own scripts for the force constants and sums", "known_error": "In our tests on crystals that r²SCAN makes metals without moments, the entropy at 298 K was typically 2% from the measured one and at worst 13% too low (13 crystals), the highest optical frequency at Γ, without any longitudinal shift, typically 4% and at worst 14% (14), and the zone's boundary wasn't tested."}, "notes": ["The force constants are from frozen waves at 8 distinct wavevectors, on a superlattice that is at least 11 Å across.", "The electrons are smeared by 0.15 eV, which weakens any anomaly that comes from the Fermi surface.", "The sums over the modes are given whether or not the crystal survives to each temperature, and leave out anharmonicity, thermal expansion and the electrons' part.", "The k-points can move a metal's low modes far: in our tests a denser mesh raised one by half in one metal, and made a large imaginary one real in another.", "An instability that the Fermi surface causes between the calculated wavevectors could be missed, as could a weak one to a uniform strain.", "The Debye temperature is that of a Debye spectrum with the same mean frequency, and can lie far from the usual one, which rests on the sound waves.", "The dispersion's lines are in the reciprocal axes of the conventional cell, and run from Γ up to the wave that doubles the primitive cell. A point with * is interpolated, which is least sure for the lowest branches, and can make a real mode imaginary.", "Wavevectors q are in the reciprocal axes of the conventional cell."], "caution": "Some of these results are doubtful; see the notes after them.", "structure": {"cell": {"a": 5.687, "b": 8.08, "c": 5.692}, "sites": [["Sr", "4c", 0.0119, 0.25, 0.5001], ["Nb", "4a", 0, 0, 0], ["O", "4c", 0.4965, 0.25, 0.4687], ["O", "8d", 0.224, 0.5158, 0.276]], "relaxed_in": "r²SCAN", "starting_structure": "a measured one from the Crystallography Open Database"}, "values": {"has_imaginary_modes": false, "highest_frequency_cm-1": 727, "optical_frequencies_at_gamma_cm-1": [55, 68, 89, 90, 98, 98, 99, 100, 123, 124, 124, 124, 125, 125, 129, 130, 156, 158, 169, 228, 245, 254, 285, 300, 305, 309, 309, 312, 313, 314, 314, 314, 334, 344, 346, 361, 362, 365, 406, 409, 410, 415, 416, 430, 471, 553, 565, 569, 579, 582, 585, 586, 587, 649, 654, 663, 727], "frequencies_at_zone_boundary_cm-1": {"q = (1/2, 0, 1/2)": [62, 62, 78, 78, 96, 96, 101, 101, 107, 107, 109, 109, 127, 127, 128, 128, 148, 148, 168, 168, 228, 228, 252, 252, 253, 253, 289, 289, 291, 291, 306, 306, 314, 314, 327, 327, 346, 346, 348, 348, 408, 408, 409, 409, 429, 429, 471, 471, 549, 549, 567, 567, 570, 570, 586, 586, 591, 591, 665, 665], "q = (0, 1/2, 0)": [64, 64, 66, 66, 100, 100, 103, 103, 106, 106, 111, 111, 123, 123, 129, 129, 135, 135, 173, 173, 179, 179, 202, 202, 247, 247, 292, 292, 303, 303, 315, 315, 315, 315, 324, 324, 347, 347, 349, 349, 410, 410, 415, 415, 421, 421, 423, 423, 574, 574, 578, 578, 611, 611, 620, 620, 624, 624, 692, 692], "q = (1/2, 1/2, 1/2)": [83, 83, 83, 83, 100, 100, 100, 100, 115, 115, 115, 115, 148, 148, 148, 148, 178, 178, 178, 178, 211, 211, 211, 211, 258, 258, 258, 258, 299, 299, 299, 299, 319, 319, 319, 319, 370, 370, 370, 370, 379, 379, 379, 379, 458, 458, 458, 458, 558, 558, 558, 558, 597, 597, 597, 597, 633, 633, 633, 633], "q = (1/2, 0, 0)": [85, 85, 88, 88, 91, 91, 109, 109, 111, 111, 113, 113, 138, 138, 167, 167, 176, 176, 183, 183, 188, 188, 204, 204, 242, 242, 261, 261, 293, 293, 305, 305, 306, 306, 330, 330, 347, 347, 378, 378, 389, 389, 392, 392, 423, 423, 445, 445, 571, 571, 600, 600, 601, 601, 612, 612, 613, 613, 653, 653], "q = (0, 0, 1/2)": [85, 85, 86, 86, 90, 90, 104, 104, 111, 111, 114, 114, 137, 137, 160, 160, 180, 180, 184, 184, 187, 187, 204, 204, 242, 242, 254, 254, 293, 293, 304, 304, 311, 311, 330, 330, 350, 350, 378, 378, 387, 387, 389, 389, 425, 425, 448, 448, 570, 570, 599, 599, 603, 603, 611, 611, 615, 615, 654, 654], "q = (0, 1/2, 1/2)": [87, 87, 89, 89, 99, 99, 99, 99, 106, 106, 110, 110, 152, 152, 174, 174, 181, 181, 182, 182, 214, 214, 222, 222, 230, 230, 234, 234, 296, 296, 300, 300, 302, 302, 308, 308, 374, 374, 376, 376, 378, 378, 384, 384, 423, 423, 424, 424, 596, 596, 599, 599, 601, 601, 605, 605, 618, 618, 618, 618], "q = (1/2, 1/2, 0)": [90, 90, 90, 90, 98, 98, 98, 98, 109, 109, 109, 109, 164, 164, 164, 164, 182, 182, 182, 182, 222, 222, 222, 222, 234, 234, 234, 234, 297, 297, 297, 297, 302, 302, 302, 302, 377, 377, 377, 377, 381, 381, 381, 381, 421, 421, 421, 421, 598, 598, 598, 598, 603, 603, 603, 603, 616, 616, 616, 616]}, "dispersion_cm-1": {"(ζ, 0, 0)": {"ζ = 0": [0, 0, 0, 55, 68, 89, 90, 98, 98, 99, 100, 123, 124, 124, 124, 125, 125, 129, 130, 156, 158, 169, 228, 245, 254, 285, 300, 305, 309, 309, 312, 313, 314, 314, 314, 334, 344, 346, 361, 362, 365, 406, 409, 410, 415, 416, 430, 471, 553, 565, 569, 579, 582, 585, 586, 587, 649, 654, 663, 727], "ζ = 1/4*": [50, 58, 79, 84, 89, 91, 96, 103, 105, 111, 113, 119, 127, 128, 130, 131, 146, 150, 160, 161, 179, 179, 211, 234, 247, 256, 292, 294, 300, 301, 306, 307, 312, 313, 318, 330, 353, 360, 363, 365, 381, 382, 397, 409, 410, 422, 441, 463, 559, 571, 580, 582, 582, 594, 599, 606, 639, 640, 646, 703], "ζ = 1/2": [85, 85, 88, 88, 91, 91, 109, 109, 111, 111, 113, 113, 138, 138, 167, 167, 176, 176, 183, 183, 188, 188, 204, 204, 242, 242, 261, 261, 293, 293, 305, 305, 306, 306, 330, 330, 347, 347, 378, 378, 389, 389, 392, 392, 423, 423, 445, 445, 571, 571, 600, 600, 601, 601, 612, 612, 613, 613, 653, 653]}, "(0, ζ, 0)": {"ζ = 0": [0, 0, 0, 55, 68, 89, 90, 98, 98, 99, 100, 123, 124, 124, 124, 125, 125, 129, 130, 156, 158, 169, 228, 245, 254, 285, 300, 305, 309, 309, 312, 313, 314, 314, 314, 334, 344, 346, 361, 362, 365, 406, 409, 410, 415, 416, 430, 471, 553, 565, 569, 579, 582, 585, 586, 587, 649, 654, 663, 727], "ζ = 1/4*": [36, 36, 70, 75, 78, 94, 99, 100, 100, 102, 107, 117, 119, 119, 125, 126, 129, 134, 146, 149, 167, 194, 216, 224, 236, 286, 295, 300, 301, 308, 313, 314, 314, 315, 316, 331, 344, 346, 355, 357, 383, 410, 410, 410, 416, 417, 428, 456, 568, 572, 576, 580, 584, 595, 599, 599, 644, 648, 671, 716], "ζ = 1/2": [64, 64, 66, 66, 100, 100, 103, 103, 106, 106, 111, 111, 123, 123, 129, 129, 135, 135, 173, 173, 179, 179, 202, 202, 247, 247, 292, 292, 303, 303, 315, 315, 315, 315, 324, 324, 347, 347, 349, 349, 410, 410, 415, 415, 421, 421, 423, 423, 574, 574, 578, 578, 611, 611, 620, 620, 624, 624, 692, 692]}, "(0, 0, ζ)": {"ζ = 0": [0, 0, 0, 55, 68, 89, 90, 98, 98, 99, 100, 123, 124, 124, 124, 125, 125, 129, 130, 156, 158, 169, 228, 245, 254, 285, 300, 305, 309, 309, 312, 313, 314, 314, 314, 334, 344, 346, 361, 362, 365, 406, 409, 410, 415, 416, 430, 471, 553, 565, 569, 579, 582, 585, 586, 587, 649, 654, 663, 727], "ζ = 1/4*": [51, 58, 79, 80, 87, 92, 101, 101, 102, 107, 115, 119, 123, 127, 128, 132, 141, 150, 153, 167, 179, 182, 215, 234, 243, 246, 292, 292, 300, 305, 306, 307, 313, 313, 326, 328, 354, 359, 360, 362, 380, 384, 400, 404, 410, 427, 441, 464, 558, 574, 579, 582, 582, 591, 600, 607, 639, 640, 647, 703], "ζ = 1/2": [85, 85, 86, 86, 90, 90, 104, 104, 111, 111, 114, 114, 137, 137, 160, 160, 180, 180, 184, 184, 187, 187, 204, 204, 242, 242, 254, 254, 293, 293, 304, 304, 311, 311, 330, 330, 350, 350, 378, 378, 387, 387, 389, 389, 425, 425, 448, 448, 570, 570, 599, 599, 603, 603, 611, 611, 615, 615, 654, 654]}}, "density_of_states": {"bin_width_cm-1": 40, "percent_of_modes": [0, 3, 17, 8, 8, 6, 4, 12, 6, 8, 6, 3, 0, 0, 10, 7, 2, 1, 0]}, "mean_frequency_cm-1": 312, "mean_frequency_by_element_cm-1": {"Sr": 110, "Nb": 253, "O": 399}, "debye_temperature_of_the_mean_frequency_K": 599, "widest_gap_cm-1": 78, "branch_groups": [{"branches": 48, "range_cm-1": [0, 471], "kinetic_energy_percent": {"O": 51, "Sr": 25, "Nb": 24}}, {"branches": 12, "range_cm-1": [549, 727], "kinetic_energy_percent": {"O": 98}}], "zero_point_energy_meV_per_atom": 58.1, "vibrational_free_energy_meV_per_atom": {"50 K": 58, "100 K": 56, "200 K": 45, "298 K": 26, "600 K": -71, "1000 K": -255}, "vibrational_entropy_J_per_K_mol_atoms": {"50 K": 1.6, "100 K": 6.1, "200 K": 15.0, "298 K": 22.4, "600 K": 37.8, "1000 K": 50.1}, "isochoric_heat_capacity_J_per_K_mol_atoms": {"50 K": 3.8, "100 K": 9.3, "200 K": 16.6, "298 K": 20.1, "600 K": 23.5, "1000 K": 24.4}, "isochoric_specific_heat_at_298_K_J_per_g_K": 0.44, "mean_on_site_force_constant_N_per_m": {"Sr": 72, "Nb": 417, "O": 176}, "rms_displacement_along_one_axis_at_298_K_Å": {"Sr": 0.093, "Nb": 0.052, "O": 0.087}, "rms_displacement_along_one_axis_at_0_K_Å": {"Sr": 0.044, "Nb": 0.03, "O": 0.058}, "rms_displacement_by_axis_at_298_K_Å": {"Sr": {"a": 0.096, "b": 0.089, "c": 0.093}, "Nb": {"a": 0.052, "b": 0.052, "c": 0.052}, "O": {"a": 0.087, "b": 0.087, "c": 0.085}}}, "ground_state": {"method": "r²SCAN", "program": "dft", "energy_above_hull_meV_per_atom": 0, "magnetic_order": "none"}, "notes_on_the_results": {"notes": ["The zone's boundary is listed only where a wave doubles the cell. The softest mode there has 59% of its kinetic energy on O and 41% on Sr. O moves furthest.", "It's calculated as a metal, without LO–TO splitting, so if the real crystal has a gap, the top of each band of modes may be too low."]}, "run_times": {"this_property": ["r²SCAN single point, 81 runs: from 22 s (20 atoms, 432 k-points) to 4.0 min (40 atoms, 216 k-points) on 16 vCPUs, summing to 3.1 h.", "phonopy, phonon spectrum and thermal properties from given force constants (20 atoms): 3 s on 4 vCPUs (Intel Xeon).", "phonopy, phonon density of states from given force constants (20 atoms): 2 s on 4 vCPUs (Intel Xeon).", "phonopy, phonon dispersion from given force constants (20 atoms): 2 s on 4 vCPUs (Intel Xeon).", "Together these used 50 vCPU-hours."]}}